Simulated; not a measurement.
{"formula": "Lu5Mg24", "space_group": "I-43m", "property": "relaxed structure and formation energy", "method": {"name": "r²SCAN", "program": "dft", "known_error": "On alloys and other crystals with few anions or none in our tests, it missed measured formation enthalpies by 0.05 eV per atom and volumes by 1.5% on average. Its competing phases and elements may have used any of our builds. Put on one zero, their energies agreed within 0.13 meV per atom in nine of ten, but about one magnetic run in fifty ended in another state."}, "notes": ["A learned potential took the relaxation's first steps, and DFT finished it. No distortion of lower symmetry was looked for, except any that an order of spins or orbitals brings, so the crystal may be unstable against one.", "The hull is built from a list of measured and predicted phases of these elements, in the same method. Most of those were relaxed by a learned potential and then loosely by DFT, which in a few left the potential's cell as it was.", "The states at the Fermi level are averaged over about 0.1 eV.", "A label such as Lu1 counts that element's sites, in the structure's order.", "The formation energy is relative to hcp Lu (ferromagnetic in r²SCAN, unlike the real metal; the moments lower that metal by about 25 meV per Lu atom) and hcp Mg.", "Our list of phases has no other structure of this formula, so none was compared."], "values": {"formation_energy_eV_per_atom": -0.029, "energy_above_hull_meV_per_atom": 0, "cohesive_energy_eV_per_atom": 2.19, "band_gap_eV": 0.0, "states_at_fermi_level_per_eV_per_atom": 0.59, "unenhanced_sommerfeld_coefficient_mJ_per_K2_per_mol_of_atoms": 1.39, "density_g_per_cm3": 3.52, "volume_Å3_per_atom": 23.75, "magnetic_order": "none", "dimensions_of_bonding": 3, "is_polar": false, "nearest_neighbours_Å": {"Mg–Mg": 2.84, "Lu–Mg": 3.19}, "neighbours": {"Lu1": "12 Mg at 3.43 Å and 4 Lu at 3.57 Å", "Lu2": "15 Mg at 3.19 to 3.63 Å and 1 Lu at 3.57 Å", "Mg1": "8 Mg at 2.84 to 3.38 Å and 4 Lu (2 at 3.41, 1 at 3.43 and 1 at 3.55 Å) [distorted icosahedron]", "Mg2": "11 Mg at 2.94 to 3.38 Å and 2 Lu at 3.19 and 3.63 Å"}, "lowest_mixture_of_other_formulas": [{"formula": "LuMg2", "space_group": "P6_3/mmc", "share_of_atoms": 0.517, "formation_energy_eV_per_atom": -0.049, "structure_is_by_analogy": true}, {"formula": "Mg", "share_of_atoms": 0.483}], "energy_above_that_mixture_meV_per_atom": -3}, "structure": {"cell": {"a": 11.127}, "sites": [["Lu", "2a", 0, 0, 0], ["Lu", "8c", 0.1853, 0.1853, 0.1853], ["Mg", "24g", 0.0903, 0.0903, 0.7193], ["Mg", "24g", 0.1438, 0.1438, 0.4661]], "relaxed_in": "r²SCAN", "before_relaxation": {"source": "a calculated one from the Materials Project", "space_group": "I-43m", "cell": {"a": 11.119}, "sites": [["Lu", "2a", 0, 0, 0], ["Lu", "8c", 0.1846, 0.1846, 0.1846], ["Mg", "24g", 0.0909, 0.0909, 0.7185], ["Mg", "24g", 0.1432, 0.1432, 0.4649]]}}, "notes_on_the_results": {"notes": ["The relaxed crystal is itself among the listed phases, one from the Materials Project, and the Materials Project or the COD lists a sample in its space group.", "Weak moments appear on a coarse mesh of k-points, but not on the finest."]}, "run_times": {"relaxation_and_ground_state": ["r²SCAN single point, 2 runs (29 atoms): 46 s (4×4×4 k-mesh, light settings) and 70 s (3×3×3 k-mesh, spin-polarised) on 4 vCPUs (Intel Xeon).", "r²SCAN single point, 5 runs (29 atoms): from 11 s (4×4×4 k-mesh, spin-polarised, light settings) to 1.8 min (5×5×5 k-mesh, spin-polarised) on 16 vCPUs, summing to 3.2 min.", "r²SCAN relaxation (29 atoms, 4×4×4 k-mesh, spin-polarised, 4 steps): 1.8 min on 16 vCPUs (Intel Xeon).", "r²SCAN single point with band energies (29 atoms, 4×4×4 k-mesh, bands at 32 k-points): 28 s on 16 vCPUs (AMD EPYC).", "Together these used 96 vCPU-minutes."]}}